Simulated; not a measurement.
{"material": "BiInO₃/LaScO₃ on BiInO₃(001)", "family": "junctions of perovskite oxides", "design": {"substrate": "BiInO3", "face": "001", "first": "BiInO3", "second": "LaScO3"}, "junction": "BiInO₃/LaScO₃ on BiInO₃(001)", "structure": "perovskite", "substrate": "BiInO₃", "face": "(001)", "method": {"program": "dft", "version": "0.2.0 for most permittivities and relaxations of superlattices", "settings": "PAW at 520 eV. Each layer is relaxed in r²SCAN as a strained bulk crystal. Its band edges are those of a dielectric-dependent hybrid, which is PBE0 with its share of exact exchange set once to the inverse of the layer's electronic permittivity in r²SCAN. r²SCAN adds the shifts from a finer k-mesh and from spin–orbit coupling. The potentials at the atoms of an r²SCAN superlattice line up the two layers, whose middles are held while the interfaces relax, and the barriers are the mean of its two interfaces'."}, "check_against_measurements": {"summary": "The barrier for holes was compared with five measured junctions (Schafranek et al., 2011; Treske et al., 2015; Baniecki et al., 2017; Kim et al., 2019; Hoffmann et al., 2026), which are too few for a verdict. Two of the five are photoemission values that their authors think 0.3 and 0.4 eV too small, and two more junctions were left out since laboratories disagree. Its mean error was 0.58 eV in a value, more than the measured values' mean size of 0.34 eV, and 0.43 eV in a change between two junctions, which beats predicting no change (0.73 eV) only through one of the five. Two barriers calculated as 1.1 eV were measured as 0.16 and 0.30 eV, and one calculated as −0.54 eV as 0.15 eV. HSE06, which hadn't been chosen beforehand, did better on the same five, with 0.37 eV in a value and 0.16 eV in a change. The barrier for electrons did worse than predicting no change, with a mean error of 1.2 eV on six junctions, whose values were derived from valence offsets and gaps, or from tunnelling fits that their authors call underestimates (Kim et al., 2017 and 2019; Cho et al., 2021). Alloys and the gaps are unchecked.", "properties": {"barrier for holes": {"bar": "missed, with too few cases, an error in a change of 0.43 eV, against a bar of 0.35 and 0.73 for predicting no change, and an error in a value of 0.58 eV, against a bar of 0.17", "least_change_taken_as_resolved": "0.75 eV"}}, "failed": {"barrier for electrons": "an error in a change of 0.83 eV, against a bar of 0.13 and 0.27 for predicting no change"}}, "warnings": "An alloy is one small ordered cell, the interfaces are undoped, and the atoms don't vibrate. Whether a layer could be grown, or would relax its strain, separate or take another structure, is untested. Each bulk layer keeps a centre of inversion, so a ferroelectric is calculated unpolarised. The superlattice's free planes can polarise. In five junctions with a titanate, barring their moves in the plane changed the r²SCAN line-up by up to 0.05 eV. Relaxed in the DFT code's r²SCAN, eleven alloys' lattice constants lay from 0.1% below to 0.8% above the interpolated ones, so an alloy's strains can be out by that much. Two B cations in equal amounts are in rock-salt order, whose gap may be far from a random alloy's. The layers share an AO plane at one interface and a BO₂ plane at the other, and the barriers are the mean of the two. Those planes leave no charge even where the cations' valences differ, so any electron gas is left out.", "definitions": "The barrier for electrons is the second layer's conduction edge less the first's, and that for holes is the first's valence edge less the second's. Of the four methods, the last is the result, and the only one that the check against measurements speaks of. The substrate only sets the lattice in the plane. Strain is positive under tension, against a lattice that in an alloy is interpolated linearly between calculated ones.", "barriers_from_the_first_layer_into_the_second_eV": {"r²SCAN": {"electrons": 0.831, "holes": 0.559}, "HSE06": {"electrons": 1.287, "holes": 0.766}, "dielectric-dependent hybrid": {"electrons": 1.39, "holes": 0.936}, "that hybrid with spin–orbit coupling": {"electrons": 1.799, "holes": 0.888}}, "calculated_alignment": "straddling (type I)", "layers": [{"material": "BiInO₃", "is_an_ordered_model_of_an_alloy": false, "strains_along_the_cell_vectors_in_the_plane_percent": [0.0, 0.0], "principal_strains_in_the_plane_percent": [0.0, 0.0], "strain_along_the_growth_percent": -0.2, "mean_bonds_A": {"In–O": 2.182}, "mean_B_O_B_angles_degrees": {"in the plane": 140.2, "across the plane": 137.7}, "electronic_permittivity_r2scan": 5.78, "share_of_exact_exchange": 0.173, "orbitals_of_the_edges_r2scan": {"valence": {"O 2p": 0.772, "In 4d": 0.006, "Bi 6s": 0.2, "Bi 6p": 0.021}, "conduction": {"O 2s": 0.158, "O 2p": 0.066, "In 5s": 0.282, "In 5p": 0.054, "Bi 6s": 0.019, "Bi 6p": 0.42}}, "gap_eV": {"r²SCAN": 3.014, "HSE06": 3.686, "dielectric-dependent hybrid": 3.809, "that hybrid with spin–orbit coupling": 3.432}, "structure_before_relaxing_A": {"symbols": ["O", "O", "O", "O", "O", "O", "O", "O", "O", "O", "O", "O", "In", "In", "In", "In", "Bi", "Bi", "Bi", "Bi"], "cell": [[5.792, 0.0, 0.0], [0.0, 5.792, 0.0], [0.0, 0.0, 8.191]], "positions": [[1.3032, 1.5928, -0.204778], [4.1992, 1.3032, 0.204778], [1.5928, 4.4888, -0.204778], [4.4888, 4.1992, 0.204778], [0.289596, 0.0, 2.04775], [2.606404, 2.896, 2.04775], [1.3032, 1.5928, 4.300278], [4.1992, 1.3032, 3.890722], [1.5928, 4.4888, 4.300278], [4.4888, 4.1992, 3.890722], [-0.289596, 0.0, 6.14325], [3.185596, 2.896, 6.14325], [0.0, 0.0, 0.0], [2.896, 2.896, 0.0], [0.0, 0.0, 4.0955], [2.896, 2.896, 4.0955], [2.896, 0.0, 2.04775], [0.0, 2.896, 2.04775], [2.896, 0.0, 6.14325], [0.0, 2.896, 6.14325]]}, "structure_after_relaxing_A": {"symbols": ["O", "O", "O", "O", "O", "O", "O", "O", "O", "O", "O", "O", "In", "In", "In", "In", "Bi", "Bi", "Bi", "Bi"], "cell": [[5.792, 0.0, 0.0], [0.0, 5.792, 0.0], [0.0, 0.0, 8.174928]], "positions": [[1.026918, 1.819899, 7.691001], [3.922918, 1.076101, 0.483927], [1.869082, 4.715899, 7.691001], [4.765082, 3.972101, 0.483927], [0.757773, 0.227139, 2.043732], [2.138227, 3.123139, 2.043732], [1.026918, 1.819899, 4.571391], [3.922918, 1.076101, 3.603537], [1.869082, 4.715899, 4.571391], [4.765082, 3.972101, 3.603537], [5.034227, -0.227139, 6.131196], [3.653773, 2.668861, 6.131196], [-0.0, 0.0, -0.0], [2.896, 2.896, -0.0], [0.0, 0.0, 4.087464], [2.896, 2.896, 4.087464], [2.942286, -0.217598, 2.043732], [-0.046286, 2.678402, 2.043732], [2.849714, 0.217598, 6.131196], [0.046286, 3.113598, 6.131196]]}}, {"material": "LaScO₃", "is_an_ordered_model_of_an_alloy": false, "strains_along_the_cell_vectors_in_the_plane_percent": [1.03, 1.03], "principal_strains_in_the_plane_percent": [1.03, 1.03], "strain_along_the_growth_percent": -0.93, "mean_bonds_A": {"Sc–O": 2.114}, "mean_B_O_B_angles_degrees": {"in the plane": 149.6, "across the plane": 146.2}, "electronic_permittivity_r2scan": 4.63, "share_of_exact_exchange": 0.216, "orbitals_of_the_edges_r2scan": {"valence": {"O 2p": 0.959, "La 5p": 0.011, "La 5d": 0.02, "La 4f": 0.006}, "conduction": {"O 2p": 0.021, "Sc 3d": 0.629, "La 5d": 0.096, "La 4f": 0.254}}, "gap_eV": {"r²SCAN": 4.403, "HSE06": 5.739, "dielectric-dependent hybrid": 6.135, "that hybrid with spin–orbit coupling": 6.119}, "structure_before_relaxing_A": {"symbols": ["O", "O", "O", "O", "O", "O", "O", "O", "O", "O", "O", "O", "Sc", "Sc", "Sc", "Sc", "La", "La", "La", "La"], "cell": [[5.792, 0.0, 0.0], [0.0, 5.792, 0.0], [0.0, 0.0, 8.05735]], "positions": [[1.3032, 1.5928, -0.201451], [4.1992, 1.3032, 0.201451], [1.5928, 4.4888, -0.201451], [4.4888, 4.1992, 0.201451], [0.289575, 0.0, 2.014337], [2.606425, 2.896, 2.014337], [1.3032, 1.5928, 4.230126], [4.1992, 1.3032, 3.827224], [1.5928, 4.4888, 4.230126], [4.4888, 4.1992, 3.827224], [-0.289575, 0.0, 6.043012], [3.185575, 2.896, 6.043012], [0.0, 0.0, 0.0], [2.896, 2.896, 0.0], [0.0, 0.0, 4.028675], [2.896, 2.896, 4.028675], [2.896, 0.0, 2.014337], [0.0, 2.896, 2.014337], [2.896, 0.0, 6.043012], [0.0, 2.896, 6.043012]]}, "structure_after_relaxing_A": {"symbols": ["O", "O", "O", "O", "O", "O", "O", "O", "O", "O", "O", "O", "Sc", "Sc", "Sc", "Sc", "La", "La", "La", "La"], "cell": [[5.792, 0.0, 0.0], [0.0, 5.792, 0.0], [0.0, 0.0, 8.031905]], "positions": [[1.194329, 1.710635, 7.612113], [4.090329, 1.185365, 0.419793], [1.701671, 4.606635, 7.612113], [4.597671, 4.081365, 0.419793], [0.579833, 0.189918, 2.007976], [2.316167, 3.085918, 2.007976], [1.194329, 1.710635, 4.435745], [4.090329, 1.185365, 3.59616], [1.701671, 4.606635, 4.435745], [4.597671, 4.081365, 3.59616], [5.212167, -0.189918, 6.023929], [3.475833, 2.706082, 6.023929], [0.0, -0.0, -0.0], [2.896, 2.896, -0.0], [0.0, -0.0, 4.015953], [2.896, 2.896, 4.015953], [2.946413, -0.238759, 2.007976], [-0.050413, 2.657241, 2.007976], [2.845587, 0.238759, 6.023929], [0.050413, 3.134759, 6.023929]]}}], "superlattice": {"thicknesses_A": {"BiInO₃": 22.5, "LaScO₃": 26.1}, "atoms_held": [1, 3, 6, 8, 11, 14, 17, 20, 23, 26, 29, 31, 34, 36, 39, 42, 45, 48, 51, 53, 56, 59, 63, 66, 70, 73, 76, 79, 82, 85, 89, 92, 95, 98, 102, 105, 108, 111, 115, 118], "structure_before_relaxing_A": {"symbols": ["O", "O", "O", "O", "O", "O", "O", "O", "O", "O", "O", "O", "O", "O", "O", "O", "O", "O", "O", "O", "O", "O", "O", "O", "O", "O", "O", "O", "O", "O", "O", "O", "O", "In", "In", "In", "In", "In", "In", "In", "In", "In", "In", "In", "Bi", "Bi", "Bi", "Bi", "Bi", "Bi", "Bi", "Bi", "Bi", "Bi", "Bi", "O", "O", "O", "O", "O", "O", "O", "O", "O", "O", "O", "O", "O", "O", "O", "O", "O", "O", "O", "O", "O", "O", "O", "O", "O", "O", "O", "O", "O", "O", "O", "O", "O", "O", "O", "O", "O", "O", "O", "Sc", "Sc", "Sc", "Sc", "Sc", "Sc", "Sc", "Sc", "Sc", "Sc", "Sc", "Sc", "Sc", "La", "La", "La", "La", "La", "La", "La", "La", "La", "La", "La", "La", "La"], "cell": [[5.792, 0.0, 0.0], [0.0, 5.792, 0.0], [0.0, 0.0, 48.584743]], "positions": [[1.026918, 1.819899, 48.100816], [1.026918, 1.819899, 7.691001], [1.026918, 1.819899, 15.865929], [3.922918, 1.076101, 8.658855], [3.922918, 1.076101, 16.833783], [1.869082, 4.715899, 48.100816], [1.869082, 4.715899, 7.691001], [1.869082, 4.715899, 15.865929], [4.765082, 3.972101, 8.658855], [4.765082, 3.972101, 16.833783], [0.757773, 0.227139, 2.043732], [0.757773, 0.227139, 10.21866], [0.757773, 0.227139, 18.393588], [2.138227, 3.123139, 2.043732], [2.138227, 3.123139, 10.21866], [2.138227, 3.123139, 18.393588], [1.026918, 1.819899, 4.571391], [1.026918, 1.819899, 12.746319], [1.026918, 1.819899, 20.921247], [3.922918, 1.076101, 3.603537], [3.922918, 1.076101, 11.778465], [3.922918, 1.076101, 19.953393], [1.869082, 4.715899, 4.571391], [1.869082, 4.715899, 12.746319], [1.869082, 4.715899, 20.921247], [4.765082, 3.972101, 3.603537], [4.765082, 3.972101, 11.778465], [4.765082, 3.972101, 19.953393], [5.034227, 5.564861, 6.131196], [5.034227, 5.564861, 14.306124], [3.653773, 2.668861, 6.131196], [3.653773, 2.668861, 14.306124], [3.653773, 2.668861, 22.481052], [0.0, -0.0, -0.0], [0.0, -0.0, 8.174928], [0.0, -0.0, 16.349856], [2.896, 2.896, 8.174928], [2.896, 2.896, 16.349856], [0.0, -0.0, 4.087464], [0.0, -0.0, 12.262392], [0.0, -0.0, 20.43732], [2.896, 2.896, 4.087464], [2.896, 2.896, 12.262392], [2.896, 2.896, 20.43732], [2.942286, 5.574402, 2.043732], [2.942286, 5.574402, 10.21866], [2.942286, 5.574402, 18.393588], [5.745714, 2.678402, 2.043732], [5.745714, 2.678402, 10.21866], [5.745714, 2.678402, 18.393588], [2.849714, 0.217598, 6.131196], [2.849714, 0.217598, 14.306124], [0.046286, 3.113598, 6.131196], [0.046286, 3.113598, 14.306124], [0.046286, 3.113598, 22.481052], [1.194329, 1.710635, 24.069236], [1.194329, 1.710635, 32.101141], [1.194329, 1.710635, 40.133046], [4.090329, 1.185365, 24.908821], [4.090329, 1.185365, 32.940726], [4.090329, 1.185365, 40.972631], [4.090329, 1.185365, 0.419793], [1.701671, 4.606635, 24.069236], [1.701671, 4.606635, 32.101141], [1.701671, 4.606635, 40.133046], [4.597671, 4.081365, 24.908821], [4.597671, 4.081365, 32.940726], [4.597671, 4.081365, 40.972631], [4.597671, 4.081365, 0.419793], [0.579833, 0.189918, 26.497004], [0.579833, 0.189918, 34.528909], [0.579833, 0.189918, 42.560814], [2.316167, 3.085918, 26.497004], [2.316167, 3.085918, 34.528909], [2.316167, 3.085918, 42.560814], [1.194329, 1.710635, 28.924773], [1.194329, 1.710635, 36.956678], [1.194329, 1.710635, 44.988583], [4.090329, 1.185365, 28.085188], [4.090329, 1.185365, 36.117093], [4.090329, 1.185365, 44.148998], [1.701671, 4.606635, 28.924773], [1.701671, 4.606635, 36.956678], [1.701671, 4.606635, 44.988583], [4.597671, 4.081365, 28.085188], [4.597671, 4.081365, 36.117093], [4.597671, 4.081365, 44.148998], [5.212167, 5.602082, 22.481052], [5.212167, 5.602082, 30.512957], [5.212167, 5.602082, 38.544862], [5.212167, 5.602082, 46.576767], [3.475833, 2.706082, 30.512957], [3.475833, 2.706082, 38.544862], [3.475833, 2.706082, 46.576767], [-0.0, 0.0, 24.489028], [-0.0, 0.0, 32.520933], [-0.0, 0.0, 40.552838], [2.896, 2.896, 24.489028], [2.896, 2.896, 32.520933], [2.896, 2.896, 40.552838], [2.896, 2.896, -0.0], [-0.0, 0.0, 28.504981], [-0.0, 0.0, 36.536886], [-0.0, 0.0, 44.568791], [2.896, 2.896, 28.504981], [2.896, 2.896, 36.536886], [2.896, 2.896, 44.568791], [2.946413, 5.553241, 26.497004], [2.946413, 5.553241, 34.528909], [2.946413, 5.553241, 42.560814], [5.741587, 2.657241, 26.497004], [5.741587, 2.657241, 34.528909], [5.741587, 2.657241, 42.560814], [2.845587, 0.238759, 22.481052], [2.845587, 0.238759, 30.512957], [2.845587, 0.238759, 38.544862], [2.845587, 0.238759, 46.576767], [0.050413, 3.134759, 30.512957], [0.050413, 3.134759, 38.544862], [0.050413, 3.134759, 46.576767]]}, "structure_after_relaxing_A": {"symbols": ["O", "O", "O", "O", "O", "O", "O", "O", "O", "O", "O", "O", "O", "O", "O", "O", "O", "O", "O", "O", "O", "O", "O", "O", "O", "O", "O", "O", "O", "O", "O", "O", "O", "In", "In", "In", "In", "In", "In", "In", "In", "In", "In", "In", "Bi", "Bi", "Bi", "Bi", "Bi", "Bi", "Bi", "Bi", "Bi", "Bi", "Bi", "O", "O", "O", "O", "O", "O", "O", "O", "O", "O", "O", "O", "O", "O", "O", "O", "O", "O", "O", "O", "O", "O", "O", "O", "O", "O", "O", "O", "O", "O", "O", "O", "O", "O", "O", "O", "O", "O", "O", "Sc", "Sc", "Sc", "Sc", "Sc", "Sc", "Sc", "Sc", "Sc", "Sc", "Sc", "Sc", "Sc", "La", "La", "La", "La", "La", "La", "La", "La", "La", "La", "La", "La", "La"], "cell": [[5.792, 0.0, 0.0], [0.0, 5.792, 0.0], [0.0, 0.0, 48.584743]], "positions": [[1.204665, 1.723168, 48.11231], [1.026918, 1.819899, 7.691001], [1.026444, 1.816375, 15.862789], [3.922918, 1.076101, 8.658855], [3.93205, 1.079208, 16.853529], [1.747501, 4.57055, 48.111891], [1.869082, 4.715899, 7.691001], [1.869982, 4.71444, 15.860518], [4.765082, 3.972101, 8.658855], [4.781245, 3.957318, 16.814527], [0.754176, 0.223533, 2.071905], [0.757773, 0.227139, 10.21866], [0.751538, 0.231819, 18.394494], [2.163772, 3.111287, 2.042516], [2.138227, 3.123139, 10.21866], [2.132282, 3.108599, 18.373661], [1.024923, 1.825685, 4.578133], [1.026918, 1.819899, 12.746319], [1.100257, 1.762282, 20.996603], [3.928681, 1.081595, 3.587293], [3.922918, 1.076101, 11.778465], [3.889613, 1.037459, 19.999955], [1.869042, 4.71864, 4.582122], [1.869082, 4.715899, 12.746319], [1.800075, 4.659424, 20.906196], [4.766052, 3.977702, 3.584871], [4.765082, 3.972101, 11.778465], [4.747829, 3.955073, 19.935014], [5.02981, 5.567244, 6.131805], [5.034227, 5.564861, 14.306124], [3.654925, 2.672115, 6.126576], [3.653773, 2.668861, 14.306124], [3.597655, 2.669946, 22.481536], [0.010275, 0.001543, 0.039661], [0.0, 0.0, 8.174928], [0.000543, -0.00176, 16.349306], [2.896, 2.896, 8.174928], [2.895832, 2.892911, 16.344769], [-0.000943, 0.004912, 4.09669], [0.0, 0.0, 12.262392], [-0.000384, -0.02052, 20.442565], [2.894622, 2.900822, 4.08093], [2.896, 2.896, 12.262392], [2.892387, 2.906005, 20.422734], [2.946516, 5.590437, 2.031773], [2.942286, 5.574402, 10.21866], [2.930652, 5.574086, 18.410928], [5.756343, 2.700067, 2.036754], [5.745714, 2.678402, 10.21866], [5.740551, 2.677723, 18.37071], [2.845251, 0.219822, 6.133535], [2.849714, 0.217598, 14.306124], [0.048369, 3.114531, 6.133982], [0.046286, 3.113598, 14.306124], [0.075489, 3.069811, 22.498572], [1.149279, 1.769408, 24.037514], [1.194329, 1.710635, 32.101141], [1.193318, 1.713217, 40.134008], [4.073327, 1.195951, 24.923396], [4.090329, 1.185365, 32.940726], [4.088176, 1.185882, 40.969878], [3.916726, 1.070952, 0.443917], [1.769586, 4.677848, 24.161071], [1.701671, 4.606635, 32.101141], [1.701688, 4.609073, 40.135316], [4.577096, 4.112286, 24.970041], [4.597671, 4.081365, 32.940726], [4.597764, 4.082487, 40.971026], [4.723957, 3.927752, 0.438803], [0.570188, 0.215595, 26.49186], [0.579833, 0.189918, 34.528909], [0.574834, 0.193325, 42.557972], [2.320062, 3.05812, 26.497877], [2.316167, 3.085918, 34.528909], [2.319227, 3.087027, 42.561307], [1.196844, 1.708916, 28.930552], [1.194329, 1.710635, 36.956678], [1.198528, 1.708817, 44.97805], [4.095185, 1.189034, 28.100905], [4.090329, 1.185365, 36.117093], [4.09213, 1.19626, 44.145421], [1.703475, 4.60825, 28.914644], [1.701671, 4.606635, 36.956678], [1.691559, 4.603655, 44.971478], [4.600424, 4.079493, 28.09939], [4.597671, 4.081365, 36.117093], [4.589635, 4.089567, 44.146445], [5.182376, 5.622002, 22.493722], [5.214527, 5.601889, 30.514886], [5.212167, 5.602082, 38.544862], [5.188723, 5.596001, 46.566023], [3.473674, 2.706485, 30.516559], [3.475833, 2.706082, 38.544862], [3.480188, 2.702499, 46.603337], [-0.016857, -0.024559, 24.486338], [0.0, 0.0, 32.520933], [-0.00183, 0.002396, 40.55144], [2.917228, 2.920988, 24.510755], [2.896, 2.896, 32.520933], [2.896097, 2.897358, 40.553108], [2.865152, 2.897195, 0.017999], [-0.003144, 0.000179, 28.508359], [0.0, 0.0, 36.536886], [-0.004893, 0.007069, 44.560825], [2.897623, 2.894349, 28.510578], [2.896, 2.896, 36.536886], [2.896198, 2.902617, 44.570411], [2.93598, 5.556546, 26.508772], [2.946413, 5.553241, 34.528909], [2.94255, 5.557239, 42.559197], [5.738142, 2.649972, 26.508619], [5.741587, 2.657241, 34.528909], [5.742442, 2.663566, 42.560339], [2.849481, 0.251045, 22.513857], [2.845131, 0.238719, 30.513976], [2.845587, 0.238759, 38.544862], [2.82726, 0.254523, 46.562834], [0.048157, 3.133499, 30.513735], [0.050413, 3.134759, 38.544862], [0.053586, 3.151048, 46.568358]]}}, "run_times": ["r²SCAN relaxation of a strained layer in the DFT code, 4 runs (20 atoms): 47 to 72 s each on 16 vCPUs (AMD EPYC, Intel Xeon).", "r²SCAN bands and permittivity of a strained layer in the DFT code, 2 runs (20 atoms): 115 to 122 s each on 16 vCPUs (Intel Xeon).", "r²SCAN, HSE06, dielectric-dependent hybrid and spin–orbit levels of a strained layer in the DFT code, 2 runs (20 atoms): 171 to 192 s each on 16 vCPUs (AMD EPYC, Intel Xeon).", "r²SCAN relaxation of the superlattice (120 atoms): 464 s on 16 vCPUs (Intel Xeon)."]}